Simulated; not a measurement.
{"formula": "Zr5Si2Sb2", "space_group": "Cmce", "property": "relaxed structure and formation energy", "method": {"name": "r²SCAN", "program": "dft", "known_error": "On compounds other than oxides and halides in our tests, it missed measured formation enthalpies by 0.06 eV per atom and volumes by 1.6% on average. Its competing phases and elements may have used any of our builds. Put on one zero, their energies agreed within 0.13 meV per atom in nine of ten, but about one magnetic run in fifty ended in another state."}, "notes": ["A learned potential took the relaxation's first steps, and DFT finished it. No distortion of lower symmetry was looked for, except any that an order of spins or orbitals brings, so the crystal may be unstable against one.", "The values with spin–orbit coupling rest on a further run, with no atom moved. All the others leave it out.", "The hull is built from a list of measured and predicted phases of these elements, in the same method. Most of those were relaxed by a learned potential and then loosely by DFT, which in a few left the potential's cell as it was.", "In our tests the cohesive energies of 22 transition metals missed by 0.4 eV per atom on average, and a compound carries its elements' errors in proportion.", "The states at the Fermi level are averaged over about 0.1 eV.", "A label such as Zr1 counts that element's sites, in the structure's order.", "The formation energy is relative to ω-Zr (lower in r²SCAN than its usual form), diamond Si and rhombohedral Sb.", "Our list of phases has no other structure of this formula, so none was compared."], "values": {"formation_energy_eV_per_atom": -0.928, "energy_above_hull_meV_per_atom": 0, "cohesive_energy_eV_per_atom": 5.69, "band_gap_eV": 0.0, "states_at_fermi_level_per_eV_per_atom": 0.48, "unenhanced_sommerfeld_coefficient_mJ_per_K2_per_mol_of_atoms": 1.12, "density_g_per_cm3": 6.67, "volume_Å3_per_atom": 20.92, "magnetic_order": "none", "formation_energy_with_spin_orbit_eV_per_atom": -0.929, "band_gap_with_spin_orbit_eV": 0.0, "states_at_fermi_level_with_spin_orbit_per_eV_per_atom": 0.47, "dimensions_of_bonding": 3, "is_polar": false, "nearest_neighbours_Å": {"Si–Si": 2.54, "Zr–Si": 2.78, "Zr–Sb": 2.94}, "neighbours": {"Zr1": "4 Si (2 at 2.87 and 2 at 2.89 Å), 2 Sb at 2.97 Å and 8 Zr (4 at 3.22 and 4 at 3.25 Å)", "Zr2": "3 Si at 2.78 Å, 3 Sb (1 at 2.94, 1 at 2.95 and 1 at 2.98 Å) and 9 Zr at 3.22 to 3.83 Å", "Si": "1 Si at 2.54 Å and 8 Zr (6 at 2.78, 1 at 2.87 and 1 at 2.89 Å)", "Sb": "7 Zr at 2.94 to 2.98 Å"}, "shortest_distances_of_other_pairs_Å": {"Sb–Sb": 3.81}, "lowest_mixture_of_other_formulas": [{"formula": "Zr5SiSb3", "space_group": "P6_3/mcm", "share_of_atoms": 0.6, "formation_energy_eV_per_atom": -0.895, "structure_is_from": "the Materials Project"}, {"formula": "ZrSi", "space_group": "Cmcm", "share_of_atoms": 0.222, "formation_energy_eV_per_atom": -0.98, "structure_is_from": "the Materials Project"}, {"formula": "Zr5Si2Sb", "space_group": "I4/mcm", "share_of_atoms": 0.178, "formation_energy_eV_per_atom": -0.895, "structure_is_from": "Alexandria"}], "energy_above_that_mixture_meV_per_atom": -14}, "structure": {"cell": {"a": 14.262, "b": 7.301, "c": 7.233}, "sites": [["Zr", "4a", 0, 0, 0], ["Zr", "16g", 0.1243, 0.1661, 0.3309], ["Si", "8f", 0, 0.1237, 0.6231], ["Sb", "8d", 0.2081, 0, 0]], "relaxed_in": "r²SCAN", "before_relaxation": {"source": "a calculated one from the Alexandria database", "space_group": "Cmce", "cell": {"a": 14.324, "b": 7.308, "c": 7.237}, "sites": [["Zr", "4a", 0, 0, 0], ["Zr", "16g", 0.1242, 0.1665, 0.3305], ["Si", "8f", 0, 0.1242, 0.6233], ["Sb", "8d", 0.2087, 0, 0]]}}, "notes_on_the_results": {"notes": ["The relaxed crystal is itself among the listed phases, one from Alexandria.", "No lower state came from starting with parallel or opposed spins."]}, "run_times": {"relaxation_and_ground_state": ["The learned potential PET-MAD, first guess at the structure, which DFT may not use (18 atoms): 9 s on 4 vCPUs (AMD EPYC).", "r²SCAN single point, 2 runs (18 atoms): 18 s (96 k-points, light settings) and 35 s (36 k-points, spin-polarised) on 4 vCPUs (AMD EPYC).", "r²SCAN single point, 9 runs (18 atoms): from 10 s to 18 s (both of those: 96 k-points, spin-polarised, light settings) on 16 vCPUs (AMD EPYC), summing to 2.4 min.", "r²SCAN relaxation, 2 runs (18 atoms): 14 s (96 k-points, 5 steps) and 22 s (256 k-points, 4 steps) on 16 vCPUs (AMD EPYC).", "r²SCAN single point with band energies (18 atoms, 128 k-points, bands at 127 k-points): 25 s on 16 vCPUs (AMD EPYC).", "r²SCAN single point with density of states (18 atoms, 48 k-points, 384-point k-mesh for the density of states): 16 s on 16 vCPUs (AMD EPYC).", "r²SCAN+SOC single point with density of states (18 atoms, 48 k-points, 384-point k-mesh for the density of states): 54 s on 16 vCPUs (AMD EPYC).", "Together these used 77 vCPU-minutes."]}}